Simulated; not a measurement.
{"formula": "LaMnN2", "space_group": "Pmmn", "property": "phonon spectrum", "method": {"name": "harmonic phonons by finite displacements in r²SCAN", "program": "The DFT code for the forces and phonopy 4.13 for the interpolation, with our own scripts for the force constants and sums", "known_error": "In our tests of r²SCAN on magnetic insulators, mostly with a U, the highest optical frequency at Γ, without any longitudinal shift, was typically 1% from the measured one and at worst 35% (17 crystals), and the entropy, which lacks the spins' part, up to 22% too low (4)."}, "notes": ["The force constants are from frozen waves at 8 distinct wavevectors, on a superlattice that is at least 7 Å across.", "Its magnetic state has less symmetry than its space group, as has any distortion that comes with it, which can split modes, and where it makes two kinds of one named point, the softer is listed.", "The LO–TO splitting is from Born charges and ε∞ found by perturbation theory with PBEsol+U, on the crystal as relaxed in PBEsol+U, with a U of 3.9 eV on Mn, so the longitudinal modes and the highest frequency are less sure than the rest.", "The optical frequencies at Γ are without the shift of the longitudinal modes.", "On a superlattice under 10 Å across the displacements may be off by 5% or more, since it has few of the long waves on which they rest.", "The sums over the modes are given whether or not the crystal survives to each temperature, and leave out anharmonicity, thermal expansion and the spins' part.", "An instability between the calculated wavevectors could be missed, as could a weak one to a uniform strain.", "The Debye temperature is that of a Debye spectrum with the same mean frequency, and can lie far from the usual one, which rests on the sound waves.", "The dispersion's lines are in the reciprocal axes of the conventional cell, and run from Γ up to the wave that doubles the primitive cell. A point with * is interpolated, which is least sure for the lowest branches, and can make a real mode imaginary. At ζ = 0 the longitudinal modes have their shift for that direction. On a superlattice under 10 Å across, a low mode with * can be off by half or more, as one was in our test of HfVGe. The moments make some equivalent directions unlike. Each line is only one of those, and its indices don't say which.", "Wavevectors q are in the reciprocal axes of the conventional cell.", "The remaining notes are on the crystal's structure and ground state.", "r²SCAN can choose the wrong magnetic order, or give one to a crystal that really has none."], "caution": "The crystal's structure or ground state is in some doubt; see the notes after the results.", "structure": {"origin_choice": 2, "cell": {"a": 3.547, "b": 3.896, "c": 7.774}, "sites": [["La", "2a", 0.25, 0.25, 0.1693], ["Mn", "2a", 0.25, 0.25, 0.5868], ["N", "2a", 0.25, 0.25, 0.8485], ["N", "2b", 0.25, 0.75, 0.5649]], "relaxed_in": "r²SCAN", "starting_structure": "a calculated one, made by putting other elements into a structure from the Materials Project or the Crystallography Open Database and relaxing it with the learned potential PET-OMat"}, "values": {"has_imaginary_modes": false, "highest_frequency_cm-1": 734, "optical_frequencies_at_gamma_cm-1": [92, 116, 128, 137, 170, 183, 192, 200, 210, 242, 244, 302, 328, 337, 349, 378, 400, 506, 512, 517, 628], "highest_longitudinal_frequency_at_gamma_cm-1": 672, "frequencies_at_zone_boundary_cm-1": {"q = (0, 0, 1/2)": [59, 68, 69, 87, 116, 126, 131, 140, 180, 190, 207, 211, 244, 245, 307, 337, 341, 394, 399, 463, 506, 519, 575, 627], "q = (0, 1/2, 0)": [94, 94, 111, 111, 163, 163, 192, 192, 232, 232, 271, 271, 305, 305, 320, 320, 328, 328, 426, 426, 533, 533, 729, 729], "q = (0, 1/2, 1/2)": [95, 95, 107, 107, 172, 172, 191, 191, 232, 232, 261, 261, 294, 294, 324, 324, 333, 333, 439, 439, 534, 534, 729, 729], "q = (1/2, 0, 1/2)": [99, 99, 107, 107, 126, 126, 202, 202, 214, 214, 233, 233, 330, 330, 388, 388, 400, 400, 429, 429, 507, 507, 577, 577], "q = (1/2, 0, 0)": [100, 100, 103, 103, 144, 144, 184, 184, 216, 216, 239, 239, 344, 344, 389, 389, 389, 389, 457, 457, 494, 494, 577, 577], "q = (1/2, 1/2, 0)": [103, 114, 131, 132, 159, 162, 172, 191, 219, 229, 241, 254, 298, 299, 315, 327, 375, 405, 408, 409, 442, 443, 720, 734], "q = (1/2, 1/2, 1/2)": [109, 122, 139, 139, 151, 156, 177, 192, 230, 234, 238, 249, 286, 286, 316, 332, 360, 360, 411, 412, 445, 463, 720, 734]}, "dispersion_cm-1": {"(ζ, 0, 0)": {"ζ = 0": [0, 0, 0, 92, 116, 134, 137, 170, 183, 192, 210, 242, 244, 264, 322, 337, 349, 378, 400, 479, 506, 512, 517, 628], "ζ = 1/8*": [39, 44, 70, 100, 115, 130, 143, 173, 176, 202, 240, 243, 247, 284, 332, 340, 354, 377, 406, 480, 500, 507, 523, 624], "ζ = 1/4*": [75, 76, 109, 113, 121, 128, 163, 174, 177, 216, 238, 248, 303, 322, 349, 356, 369, 376, 421, 482, 491, 498, 536, 614], "ζ = 3/8*": [91, 99, 107, 110, 121, 159, 172, 185, 191, 224, 238, 242, 335, 344, 373, 378, 383, 384, 439, 472, 493, 493, 555, 597], "ζ = 1/2": [100, 100, 103, 103, 144, 144, 184, 184, 216, 216, 239, 239, 344, 344, 389, 389, 389, 389, 457, 457, 494, 494, 577, 577]}, "(0, ζ, 0)": {"ζ = 0": [0, 0, 0, 92, 116, 128, 159, 170, 183, 192, 201, 210, 242, 244, 309, 337, 349, 355, 378, 400, 506, 512, 628, 672], "ζ = 1/8*": [40, 41, 78, 93, 121, 134, 156, 184, 185, 193, 213, 222, 251, 261, 307, 331, 344, 366, 393, 397, 505, 508, 644, 681], "ζ = 1/4*": [70, 75, 96, 112, 135, 152, 164, 190, 200, 212, 240, 247, 275, 291, 306, 326, 327, 372, 397, 423, 509, 511, 680, 702], "ζ = 3/8*": [86, 96, 99, 116, 152, 165, 177, 194, 214, 236, 261, 267, 302, 307, 308, 314, 325, 349, 415, 431, 522, 527, 714, 722], "ζ = 1/2": [94, 94, 111, 111, 163, 163, 192, 192, 232, 232, 271, 271, 305, 305, 320, 320, 328, 328, 426, 426, 533, 533, 729, 729]}, "(0, 0, ζ)": {"ζ = 0": [0, 0, 0, 92, 116, 128, 137, 170, 183, 200, 210, 212, 242, 244, 302, 328, 349, 378, 400, 472, 506, 517, 560, 628], "ζ = 1/8*": [17, 20, 34, 90, 113, 127, 137, 168, 183, 198, 211, 211, 242, 244, 303, 329, 348, 380, 399, 471, 506, 518, 562, 628], "ζ = 1/4*": [34, 40, 66, 86, 105, 126, 139, 161, 183, 194, 209, 211, 243, 245, 304, 331, 346, 386, 399, 468, 506, 518, 567, 628], "ζ = 3/8*": [49, 57, 78, 95, 96, 126, 140, 146, 181, 191, 207, 211, 244, 245, 306, 334, 343, 392, 399, 465, 506, 519, 573, 627], "ζ = 1/2": [59, 68, 69, 87, 116, 126, 131, 140, 180, 190, 207, 211, 244, 245, 307, 337, 341, 394, 399, 463, 506, 519, 575, 627]}}, "density_of_states": {"bin_width_cm-1": 40, "percent_of_modes": [0, 2, 12, 10, 11, 8, 8, 9, 9, 6, 7, 4, 5, 1, 1, 2, 2, 2, 1]}, "mean_frequency_cm-1": 298, "mean_frequency_by_element_cm-1": {"La": 135, "Mn": 238, "N": 410}, "debye_temperature_of_the_mean_frequency_K": 572, "widest_gap_cm-1": 0, "zero_point_energy_meV_per_atom": 55.5, "vibrational_free_energy_meV_per_atom": {"50 K": 55, "100 K": 54, "200 K": 43, "298 K": 24, "600 K": -73, "1000 K": -258}, "vibrational_entropy_J_per_K_mol_atoms": {"50 K": 1.3, "100 K": 5.5, "200 K": 14.8, "298 K": 22.3, "600 K": 38.0, "1000 K": 50.3}, "isochoric_heat_capacity_J_per_K_mol_atoms": {"50 K": 3.3, "100 K": 9.4, "200 K": 17.1, "298 K": 20.6, "600 K": 23.6, "1000 K": 24.5}, "isochoric_specific_heat_at_298_K_J_per_g_K": 0.371, "mean_on_site_force_constant_N_per_m": {"La": 171, "Mn": 212, "N": 156}, "rms_displacement_along_one_axis_at_298_K_Å": {"La": 0.064, "Mn": 0.064, "N": 0.077}, "rms_displacement_along_one_axis_at_0_K_Å": {"La": 0.032, "Mn": 0.039, "N": 0.058}, "rms_displacement_by_axis_at_298_K_Å": {"La": {"a": 0.064, "b": 0.067, "c": 0.063}, "Mn": {"a": 0.076, "b": 0.053, "c": 0.063}, "N": {"a": 0.084, "b": 0.068, "c": 0.079}}}, "ground_state": {"method": "r²SCAN", "program": "dft", "energy_above_hull_meV_per_atom": 0, "magnetic_order": "antiferromagnetic"}, "notes_on_the_results": {"notes": ["The zone's boundary is listed only where a wave doubles the cell. The softest mode there has 91% of its kinetic energy on La, and moves the atoms mostly along a. La moves furthest.", "The spectrum has no gap wider than 6 cm⁻¹.", "The forces are those of its calculated antiferromagnetic order at 0 K.", "The remaining notes are on the crystal's structure and ground state.", "Without a U, the gap in r²SCAN of a compound with moments on an open d shell can be several times too narrow."]}, "run_times": {"this_property": ["r²SCAN single point, 63 runs (spin-polarised): from 21 s (16 atoms, 256 k-points) to 80 s (32 atoms, 128 k-points) on 16 vCPUs (AMD EPYC), summing to 54 min.", "PBEsol+U single point, 4 runs (16 atoms, spin-polarised): from 7 s (24 k-points, light settings) to 12 s (48 k-points) on 4 vCPUs (AMD EPYC), summing to 40 s.", "PBEsol+U single point, 2 runs (16 atoms, spin-polarised): 10 s (168 k-points) and 12 s (192 k-points) on 16 vCPUs (AMD EPYC).", "PBEsol+U search for the lowest filling of the orbitals, 2 runs (16 atoms, spin-polarised, light settings): 5 s (12 k-points) and 7 s (16 k-points) on 4 vCPUs (AMD EPYC).", "PBEsol+U relaxation (16 atoms, 96 k-points, spin-polarised, 6 steps): 19 s on 16 vCPUs (AMD EPYC).", "PBEsol+U single point with band energies, 2 runs (16 atoms, 168 k-points, spin-polarised): 14 s (bands at 24 k-points) and 27 s (bands at 181 k-points) on 16 vCPUs (AMD EPYC).", "PBEsol+U DFPT permittivity and Born charges with their ground state (16 atoms, 168 k-points, 384-point k-mesh for the density and further k-points of its own for the field's response, spin-polarised): 2.6 min on 16 vCPUs (AMD EPYC).", "phonopy, phonon spectrum and thermal properties from given force constants (8 atoms): 2 s on 4 vCPUs (AMD EPYC).", "phonopy, phonon density of states from given force constants (8 atoms): 2 s on 4 vCPUs (AMD EPYC).", "phonopy, phonon dispersion from given force constants (8 atoms): 2 s on 4 vCPUs (AMD EPYC).", "Together these used 16 vCPU-hours."]}}